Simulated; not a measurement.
{"formula": "PtSe", "space_group": "P4_2/mmc", "property": "surface energy and band edges", "of": {"face": "(1 0 0)", "terminations": ["PtSe2, with Pt at 1.83 Å beneath it as cut", "Pt, with PtSe2 at 1.84 Å beneath it as cut"]}, "method": {"name": "r²SCAN on a slab", "program": "dft"}, "notes": ["The cut breaks 8.5 Pt–Se (2.44 Å) bonds per nm², for the two new faces together.", "The slab's two sides differ, so its energy and stress are their means, and any pair of numbers is in the order of the terminations.", "The slab is bare and stoichiometric. A learned potential (PET-OMat) chose its cut.", "The values leave out spin–orbit coupling.", "The remaining notes are on the crystal's structure and ground state.", "The ground state's two gaps alone don't show whether spin–orbit coupling has inverted the bands."], "caution": "Some of these results are doubtful; see the notes after them.", "structure": {"cell": {"a": 3.669, "c": 6.432}, "sites": [["Pt", "2c", 0, 0.5, 0], ["Se", "2e", 0, 0, 0.25]], "relaxed_in": "r²SCAN", "starting_structure": "a calculated one, made by putting other elements into a structure from the Materials Project or the Crystallography Open Database and relaxing it with the learned potential PET-OMat", "slab": {"atoms": 48, "thickness_A": 22.0, "surface_cell": {"a": 6.43, "b": 7.34, "gamma": 90.0}}}, "values": {"mean_surface_energy_J_per_m2": null, "ionisation_energy_eV": null, "electron_affinity_eV": null}, "ground_state": {"method": "r²SCAN", "program": "dft", "energy_above_hull_meV_per_atom": 17, "magnetic_order": "none"}, "notes_on_the_results": {"notes": ["As cut, the slab seems to have an electric field inside, from a polar cut or from charge that passes between its sides, and it wasn't relaxed. Another termination of this face needn't have one. Such a field tilts a slab's levels, and makes its energy depend on its thickness. So its figures are unreliable, and none is given as a value.", "The remaining notes are on the crystal's structure and ground state.", "In r²SCAN, a gap as narrow as this crystal's is often half the real one, or less."], "on_the_method": {"known_error": "None applies, since it gives no value."}}, "run_times": {"this_property": ["The learned potential PET-OMat, first guess at the structure, which DFT may not use (4 atoms): 7 s on 4 vCPUs (Intel Xeon).", "The learned potential PET-OMat, screening and relaxations of candidate slabs, 3 runs (at most 128 atoms): from 34 s (1 face) to 3.2 min (12 faces) on 16 vCPUs, summing to 4.4 min.", "r²SCAN relaxation in a fixed cell, 8 runs (cell with vacuum): from 15 s (20 atoms, 18 k-points, 6 steps) to 2.1 min (72 atoms, 20 k-points, 3 steps) on 16 vCPUs (AMD EPYC), summing to 7.3 min.", "r²SCAN single point, 7 runs: from 9 s (4 atoms, 352 k-points) to 59 s (32 atoms, 12 k-points, cell with vacuum) on 4 vCPUs (AMD EPYC), summing to 3.1 min.", "r²SCAN single point, 12 runs: from 19 s (8 atoms, 1,296 k-points) to 3.8 min (72 atoms, 48 k-points, cell with vacuum) on 16 vCPUs (AMD EPYC), summing to 16 min.", "r²SCAN single point with band energies, 3 runs (cell with vacuum): from 38 s (28 atoms, 32 k-points, bands at 26 k-points) to 4.0 min (72 atoms, 48 k-points, bands at 14 k-points) on 16 vCPUs (AMD EPYC), summing to 6.7 min.", "r²SCAN single point with band energies (4 atoms, 216 k-points, bands at 1 k-point): 5 s on 4 vCPUs (AMD EPYC).", "HSE06 single point with band energies (4 atoms, 216 k-points, bands at 3 k-points): 18 s on 16 vCPUs (AMD EPYC).", "HSE06 single point, 3 runs: from 17 s (4 atoms, 216 k-points) to 48 min (32 atoms, 12 k-points, cell with vacuum) on 16 vCPUs (AMD EPYC), summing to 54 min.", "HSE06 single point (48 atoms, 9 k-points, cell with vacuum): 59 min on 32 vCPUs (AMD EPYC).", "Together these used 55 vCPU-hours.", "These runs were for 5 cuts of its faces together."]}}